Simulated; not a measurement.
{"formula": "SiP2O7", "space_group": "Pa-3", "property": "the electronic and static permittivities, Born charges and optical vibrations at Γ", "method": {"name": "the dielectric response, starting from the crystal as relaxed in HSE06+D3", "program": "our DFT code", "run_in": "HSE06+D3", "as_run": ["Our DFT code calculated the response to a field and the vibrations at Γ by perturbation theory in HSE06+D3, for the relaxed crystal."], "by_quantity": ["birefringence: HSE06+D3, of the electrons alone, at long wavelengths; in size", "refractive index: HSE06+D3, of the electrons alone, at long wavelengths"], "in_general": "Perturbation theory gives the electronic permittivity and, except in most magnets, the Born charges. Where it can't take the ground state's functional, another stands in. Harmonic vibrations give the ions' part. Against measurements, r²SCAN's electronic permittivity was typically 5% off (HSE06's 2%), at worst 31% high or 66% low, and the top frequency 3%. Across 120 crystals, r²SCAN's static permittivity was typically 4% off below 20, and 21% above. Our DFT code gives the electrons' response and force constants. A repeat uses VASP. Our own scripts take slopes where runs give only forces or Berry phases, impose symmetry and sum rules, find the modes, and apply Gonze and Lee's formulas.", "caveats": ["This is the small average cell, with straight P–O–P links. The real cubic crystal has a cell 27 times as large, in which most are bent."]}, "notes": ["Our DFT code calculated the response to a field and the vibrations at Γ by perturbation theory in HSE06+D3, for the relaxed crystal."], "structure": {"cell": {"a": 7.628}, "sites": [["Si", "4a", 0, 0, 0], ["P", "8c", 0.3806, 0.3806, 0.3806], ["O", "4b", 0.5, 0.5, 0.5], ["O", "24d", 0.061, 0.6942, 0.397]], "relaxed_in": "HSE06+D3", "starting_structure": "a calculated one from the Materials Project"}, "values": {"electronic_permittivity": 2.53, "static_permittivity": 6.3, "refractive_index": 1.59, "birefringence": 0, "lowest_optical_vibration_at_Γ_in_cm⁻¹": 96, "highest_vibration_at_Γ_without_the_longitudinal_shift_in_cm⁻¹": 1392, "highest_vibration_at_Γ_with_the_longitudinal_shift_in_cm⁻¹": 1392}, "notes_on_the_results": {"notes": ["Electronic permittivity ε∞, with the ions held: 2.53. Well below the gap and above the vibrations, the mean gives a refractive index of 1.590.", "Born charges in e, as means over directions: Si +4.54, P +3.95, O1 −1.92 (principal values −3.92, −0.92 and −0.92), O2 −1.75 (principal values −3.04, −1.13 and −1.08).", "Static permittivity, with the ions free and the cell held: 6.27. Of the 3.74 that the ions add to the mean, 1.41 comes from the vibration at 450 cm⁻¹ (kinetic energy 58% O and 35% Si), 1.33 from that at 457 cm⁻¹ (65% O, 19% Si and 16% P) and 0.40 from that at 1229 cm⁻¹ (68% O and 32% P). The polar vibrations' mean frequency, weighted by what each adds and taken over inverse squares, is 453 cm⁻¹. That leaves out those under 144 cm⁻¹, which together add only 0.04.", "Optical vibrations at Γ, without the longitudinal shift, run from 96 to 1392 cm⁻¹, and number 117. The lowest one's kinetic energy is 99% O, and the highest one's 70% O and 30% P. With the field that a long polar wave brings, the polar vibrations reach 1378 cm⁻¹ at most, so the highest frequency is still the 1392 of one that isn't polar."]}, "run_times": {"this_calculation": ["Our DFT code, HSE06+D3 DFPT Γ-point phonons with their ground state (40 atoms, 3×3×3 k-mesh): 5.4 min on 32 vCPUs (AMD EPYC).", "Our DFT code, HSE06 single point (40 atoms, 2×2×2 k-mesh): 9 s on 16 vCPUs (AMD EPYC).", "Our DFT code, HSE06 DFPT permittivity and Born charges with their ground state (40 atoms, 2×2×2 k-mesh): 4.2 min on 16 vCPUs (Intel Xeon).", "Together these used 4.0 vCPU-hours."]}}